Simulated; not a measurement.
{"formula": "GdPd2O4", "space_group": "I4_1/a", "property": "plasma frequency and Fermi velocity", "method": {"name": "r²SCAN", "program": "The DFT code and BoltzTraP2 26.3.1", "known_error": "In our tests on 28 metals, its plasma frequencies missed the measured ones by 13% in the median and were mostly too high, most of all in the magnets Fe and FeSn, at 1.7 and 2.6 times the measured."}, "notes": ["BoltzTraP2 interpolated the bands from 1478 irreducible k-points. The sums over the Fermi surface are at 300 K, without spin–orbit coupling. The plasma frequency is Drude's, unscreened. All electrons are taken to have one mean free path λ, which isn't calculated. Correlations that make electrons heavier are left out.", "These are the figures of the magnetic order that is given, and can change much with that order.", "The remaining notes are on the crystal's structure and ground state.", "Without a U, r²SCAN can turn an insulating oxide or halide with moments into a metal.", "r²SCAN can choose the wrong magnetic order in a metal."], "caution": "The crystal's structure or ground state is in some doubt; see the notes after the results.", "structure": {"origin_choice": 2, "cell": {"a": 5.789, "c": 10.089}, "sites": [["Gd", "4a", 0, 0.25, 0.125], ["Pd", "8d", 0, 0, 0.5], ["O", "16f", 0.1537, 0.0556, 0.3237]], "relaxed_in": "r²SCAN", "starting_structure": "a calculated one from the Materials Project"}, "values": {"plasma_frequency_eV": 2.5, "rms_fermi_velocity_1e5_m_per_s": 2.45, "resistivity_times_mean_free_path_1e-16_ohm_m2": 25.5, "lowest_plasma_frequency_eV": 0.42, "highest_plasma_frequency_eV": 3.05, "resistivity_times_mean_free_path_along_best_axis_1e-16_ohm_m2": 17.4, "resistivity_times_mean_free_path_along_worst_axis_1e-16_ohm_m2": 337}, "ground_state": {"method": "r²SCAN", "program": "dft", "energy_above_hull_meV_per_atom": 0, "magnetic_order": "antiferromagnetic", "kind_of_order_is_decided_in_this_method": false}, "notes_on_the_results": {"notes": ["The plasma frequency is 3.05 eV in the ab plane and 0.42 along c, with a root mean square of 2.50. On their own k-mesh, these sums have 0.48 states per eV and atom at the Fermi level.", "The resistivity times λ is 17.4 × 10⁻¹⁶ Ω m² in the ab plane and 337 along c, with a harmonic mean of 25.5.", "The remaining notes are on the crystal's structure and ground state.", "The magnetic order is undecided, since the lowest states are too close to rank with confidence."]}, "run_times": {"this_property": ["r²SCAN single point with band energies, 9 runs (14 atoms, 576 k-points, spin-polarised): from 36 s (bands at 67 k-points) to 94 s (bands at 320 k-points) on 16 vCPUs (AMD EPYC), summing to 9.6 min.", "BoltzTraP2, band interpolation and Boltzmann transport, 4 runs (14 atoms, 10 bands): from 5 s (67 irreducible k-points) to 15 s (1,478 irreducible k-points) on 4 vCPUs (Intel Xeon), summing to 31 s.", "Together these used 2.6 vCPU-hours."]}}